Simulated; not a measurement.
{"formula": "La3Pd2In3", "space_group": "P-62m", "property": "orbital make-up of the electronic states", "method": {"name": "r²SCAN, with Löwdin's projections of the states", "program": "our DFT code", "known_error": "In our tests on 61 crystals, our DFT code and VASP agreed within 0.05 eV on a centre and 1 point on a share nine times in ten, but another choice of orbitals often changes a share by 10 to 60% of itself, and typically moves a centre by 0.1 eV, or by 0.3 for an early metal's d and 0.7 for a metal's p."}, "notes": ["Our DFT code projects the states on free atoms' orbitals, made orthogonal by Löwdin's method, and our own script averages over energy, so counts and shares are approximate.", "A shell's centre is the mean energy of the middle 80% of its filled states, over all its element's atoms, and its marks are the means around their 10% and 90% points. Its count includes its share of the bonds, so a formally empty shell has one too.", "Energies are from the Fermi level, and states are counted down to −12 eV, or −17 for La 5d, In 5s and In 5p. A shell may have gaps between its marks, so its centre is a mean and needn't be a level. Weight in a distant band can pull a mark far out, and the centre too.", "Densities of states are of both spins, and are converged to about 5%, except beside narrow peaks and in dips. Those at the Fermi level are averaged over about 0.1 eV, so beside a steep edge they take in its tail.", "The rest of the states lies in shells that aren't named, such as most elements' outer s, or in no orbital, as between the atoms. Most metals' empty p shells aren't projected on, so their neighbours' counts and shares take in part of that weight.", "The d shell of La is wide enough to take in part of the neighbours' states, so its weight in the filled states and at the Fermi level can be too high.", "The f shell of La is empty in the free atom, so its count is mixed in from other states, and its weight in the filled states and at the Fermi level depends much on the projection.", "These states are calculated without spin–orbit coupling, which would split In 5p."], "structure": {"cell": {"a": 7.863, "c": 3.969}, "sites": [["La", "3f", 0.4145, 0, 0], ["Pd", "2d", "1/3", "2/3", 0.5], ["In", "3g", 0.7696, 0, 0.5]], "relaxed_in": "r²SCAN", "starting_structure": "a calculated one from the Alexandria database"}, "values": {"filled_shells": {"La 5d": {"electrons_per_atom": 2.1, "centre_eV": -2.1, "lower_mark_eV": -5.0, "upper_mark_eV": -0.2}, "La 4f": {"electrons_per_atom": 0.2, "centre_eV": -1.59, "lower_mark_eV": -3.7, "upper_mark_eV": -0.1}, "Pd 4d": {"electrons_per_atom": 9.2, "centre_eV": -3.25, "lower_mark_eV": -3.7, "upper_mark_eV": -2.5}, "In 5s": {"electrons_per_atom": 1.2, "centre_eV": -5.27, "lower_mark_eV": -7.0, "upper_mark_eV": -2.1}, "In 5p": {"electrons_per_atom": 2.0, "centre_eV": -1.77, "lower_mark_eV": -4.8, "upper_mark_eV": -0.3}}, "states_at_the_fermi_level_per_eV_per_atom": 0.71, "mean_states_per_eV_per_atom_in_ranges_from_the_fermi_level": {"−1.5 to 0 eV": 0.62, "−0.3 to 0 eV": 0.82, "0 to 0.3 eV": 0.56, "0 to 1.5 eV": 0.7}, "shares_at_the_fermi_level_percent": {"La 5d": 45, "In 5p": 34, "La 4f": 6, "Pd 4d": 5, "In 5s": 2, "the rest": 9}, "states_at_the_fermi_level_per_eV_per_atom_of_its_element": {"La 5d": 0.85, "La 4f": 0.12, "Pd 4d": 0.14, "In 5s": 0.041, "In 5p": 0.64}}, "ground_state": {"method": "r²SCAN", "program": "our DFT code", "energy_above_hull_meV_per_atom": 50, "magnetic_order": "none"}, "notes_on_the_results": {"notes": ["Within 1.5 eV of the Fermi level the density of states, per eV and atom and averaged over about 0.1 eV, is highest (1.01) at +1.40 eV. Within 1.5 eV of the Fermi level it is lowest (0.26) at −1.40 eV."]}, "run_times": {"this_property": ["Our DFT code, r²SCAN single point with density of states (8 atoms, 225 k-points, 1,700-point k-mesh for the density of states): 68 s on 4 vCPUs (AMD EPYC)."]}}